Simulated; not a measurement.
{"formula": "Sr3Ni2Zn4", "space_group": "C2/m", "property": "electric field gradients and quadrupole couplings", "method": {"name": "r²SCAN", "program": "our DFT code", "known_error": "In our tests on 74 crystals, 83 quadrupole couplings of various elements lay typically 10% from the measured ones, and within 25% four times in five, though small ones can be far off."}, "notes": ["The gradients are for atoms at rest. Vzz is the tensor's principal value of largest size. A coupling is the size of eQVzz/h, for the isotope's tabulated quadrupole moment Q (Stone, IAEA, INDC(NDS)-0833, 2021). A site's number counts its element's sites in the structure's order.", "The gradient at Ni is less sure than the known error says. In our repeats of gradients over 0.3 × 10²¹ V/m² that passed our other checks, our DFT code's and VASP's sizes differed by over a quarter at 17 of 48 sites of Ni and 12 of 44 of Ir, against 4% of all others."], "caution": "Some of these results are doubtful; see the notes after them.", "values": {"sites": {"Sr1": {"Vzz_1e21_V_per_m2": 4.04, "asymmetry": 0.94, "isotope": "87Sr", "quadrupole_coupling_size_MHz": 29.8, "highest_NQR_line_MHz": 4.59}, "Sr2": {"Vzz_1e21_V_per_m2": 4.0, "asymmetry": 0.76, "isotope": "87Sr", "quadrupole_coupling_size_MHz": 29.5, "highest_NQR_line_MHz": 4.67}, "Ni": {"Vzz_1e21_V_per_m2": 1.42, "asymmetry": 0.72, "isotope": "61Ni", "quadrupole_coupling_size_MHz": 5.57, "highest_NQR_line_MHz": 3.01}, "Zn1": {"Vzz_1e21_V_per_m2": 4.41, "asymmetry": 0.33, "Vzz_axis": "at 72° to its shortest bond (to Ni)", "isotope": "67Zn", "quadrupole_coupling_size_MHz": 13.0, "highest_NQR_line_MHz": 3.83}, "Zn2": {"Vzz_1e21_V_per_m2": -6.15, "asymmetry": 0.73, "Vzz_axis": "towards a neighbouring Ni", "isotope": "67Zn", "quadrupole_coupling_size_MHz": 18.1, "highest_NQR_line_MHz": 5.02}}}, "structure": {"cell": {"a": 11.342, "b": 4.196, "c": 9.284, "beta": 111.04}, "sites": [["Sr", "2a", 0, 0, 0], ["Sr", "4i", 0.3919, 0, 0.3104], ["Ni", "4i", 0.3233, 0, 0.698], ["Zn", "4i", 0.1646, 0, 0.4311], ["Zn", "4i", 0.2741, 0, 0.9312]], "relaxed_in": "r²SCAN", "starting_structure": "a calculated one from the Alexandria database"}, "ground_state": {"method": "r²SCAN", "program": "our DFT code", "energy_above_hull_meV_per_atom": 79, "magnetic_order": "none"}, "notes_on_the_results": {"notes": ["At Sr1, Sr2 and Ni, a coarser mesh of k-points may change the gradient by up to a quarter, or by 0.04 × 10²¹ V/m² where it is small.", "Where the asymmetry is near 1, Vzz's sign and axis say little."]}, "run_times": {"this_property": ["Our DFT code, r²SCAN single point with electric field gradients, 2 runs (9 atoms): 14 s (972 k-points) and 27 s (1,920 k-points) on 16 vCPUs (AMD EPYC)."]}}